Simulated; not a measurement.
{"series": "Fluorite oxides with 4 Y on cation sites and 4 Ta on cation sites, in a cell of 32 formula units, stress-free", "what_changes": "the host", "about": "These values are gathered from the members' own records, and the series may have further members that aren't given here. A pair of members is compared in the methods that have both. The methods disagree on it if two put it in opposite orders, each by more than any stated margin, and it's otherwise too close to tell if one is within that margin. Signs are counted likewise. A percentage is null where the mean size is within the margin. Agreement between methods doesn't show that they're right.", "quantities": [{"quantity": "the monoclinic (P2₁/c) phase's energy over the polar phase's, in meV per formula unit", "methods_and_checks": ["DFT, from structures that the learned potential PET-MAD proposed. Each semilocal functional has its own relaxations, and any other method is a single point on those of r²SCAN+rVV10. The nearest checks against measurements follow, for r²SCAN+rVV10. The tetragonal phase's energy over the monoclinic's at 0 K, against the heats of that change in hot HfO2 and ZrO2: 28% too high on 2 values (mark 30%); the change is 98% off. This missed our marks. Whether the dopants with which one lab found a high remanent polarisation (Y, La, Sr, Ba, Nd, Sm and Er) favour polar over monoclinic HfO2, at 6.25%, more than those with a low one (Al, Ga, In, Mg, Co and Ni): 42 of 42 pairs go the right way. This met our marks. The order within either group wasn't tested. Which way HfO2's phases move with more Y, Sr, Ba, Mg or Ce, against experiment: 5 of 6 go the right way. This met our marks. The wrong one is Mg's."], "members": [{"member": "Hf0.5Zr0.5O2", "r²SCAN+rVV10": -21.9, "r²SCAN": -37.5, "PBEsol": -40.2, "LDA": -28.2, "HSE06": -46.7}, {"member": "HfO2", "r²SCAN": -40.9, "PBEsol": -42.4, "HSE06": -48.8}, {"member": "ZrO2", "r²SCAN+rVV10": -17.7, "r²SCAN": -32.5, "PBEsol": -36.7, "LDA": -24.1, "HSE06": -42.6}]}, {"quantity": "the tetragonal (P4₂/nmc) phase's energy over the polar phase's, in meV per formula unit", "methods_and_checks": ["DFT, from structures that the learned potential PET-MAD proposed. Each semilocal functional has its own relaxations, and any other method is a single point on those of r²SCAN+rVV10. The nearest checks against measurements follow, for r²SCAN+rVV10. The tetragonal phase's energy over the monoclinic's at 0 K, against the heats of that change in hot HfO2 and ZrO2: 28% too high on 2 values (mark 30%); the change is 98% off. This missed our marks. Whether the dopants with which one lab found a high remanent polarisation (Y, La, Sr, Ba, Nd, Sm and Er) favour polar over monoclinic HfO2, at 6.25%, more than those with a low one (Al, Ga, In, Mg, Co and Ni): 42 of 42 pairs go the right way. This met our marks. The order within either group wasn't tested. Which way HfO2's phases move with more Y, Sr, Ba, Mg or Ce, against experiment: 5 of 6 go the right way. This met our marks. The wrong one is Mg's."], "members": [{"member": "Hf0.5Zr0.5O2", "r²SCAN+rVV10": 3.6, "r²SCAN": 4.6, "PBEsol": 5.5, "LDA": -2.1, "HSE06": 4.0}, {"member": "HfO2", "r²SCAN": 20.7, "HSE06": 17.5}, {"member": "ZrO2", "r²SCAN+rVV10": -11.7, "r²SCAN": -9.7, "PBEsol": -7.9, "LDA": -19.0, "HSE06": -7.0}]}, {"quantity": "the polar phase's gap, in eV", "methods_and_checks": ["DFT, from structures that the learned potential PET-MAD proposed. Each semilocal functional has its own relaxations, and any other method is a single point on those of r²SCAN+rVV10. The gap counts a defect's level. The nearest checks against measurements follow. The HSE06 gap, against a film of Hf0.5Zr0.5O2: 6% too high on 1 value (mark 10%). This met our marks."], "members": [{"member": "Hf0.5Zr0.5O2", "r²SCAN+rVV10": 4.08, "r²SCAN": 4.09, "PBEsol": 3.58, "LDA": 3.57, "HSE06": 5.2}, {"member": "HfO2", "r²SCAN+rVV10": 4.1, "r²SCAN": 4.12, "PBEsol": 3.61, "LDA": 3.59, "HSE06": 5.23}, {"member": "ZrO2", "r²SCAN+rVV10": 4.08, "r²SCAN": 4.1, "PBEsol": 3.57, "LDA": 3.56, "HSE06": 5.19}], "agreement": {"margin": 0.03, "all methods": {"on_each_member's_sign": {"agree": 3, "disagree": 0}, "on_each_pair's_order": {"agree": 0, "disagree": 0, "too_close_to_tell": 3}}, "r²SCAN against r²SCAN+rVV10": {"on_each_member's_sign": {"agree": 3, "disagree": 0}, "on_each_pair's_order": {"agree": 0, "disagree": 0, "too_close_to_tell": 3}, "mean_difference": 0.0167, "mean_absolute_difference_as_percent_of_the_mean_size": 0.4, "mean_absolute_difference_in_changes_between_members_as_percent_of_their_mean_size": null}, "PBEsol against r²SCAN+rVV10": {"on_each_member's_sign": {"agree": 3, "disagree": 0}, "on_each_pair's_order": {"agree": 0, "disagree": 0, "too_close_to_tell": 3}, "mean_difference": -0.5, "mean_absolute_difference_as_percent_of_the_mean_size": 12.2, "mean_absolute_difference_in_changes_between_members_as_percent_of_their_mean_size": null}, "LDA against r²SCAN+rVV10": {"on_each_member's_sign": {"agree": 3, "disagree": 0}, "on_each_pair's_order": {"agree": 0, "disagree": 0, "too_close_to_tell": 3}, "mean_difference": -0.513, "mean_absolute_difference_as_percent_of_the_mean_size": 12.6, "mean_absolute_difference_in_changes_between_members_as_percent_of_their_mean_size": null}, "HSE06 against r²SCAN+rVV10": {"on_each_member's_sign": {"agree": 3, "disagree": 0}, "on_each_pair's_order": {"agree": 0, "disagree": 0, "too_close_to_tell": 3}, "mean_difference": 1.12, "mean_absolute_difference_as_percent_of_the_mean_size": 27.4, "mean_absolute_difference_in_changes_between_members_as_percent_of_their_mean_size": null}}}, {"quantity": "the barrier to uniform reversal by the tetragonal structure, in meV per formula unit", "methods_and_checks": ["DFT, from structures that the learned potential PET-MAD proposed. Each semilocal functional has its own relaxations, and any other method is a single point on those of r²SCAN+rVV10. A barrier is its top over the starting state, so it leaves out the larger climb from any lower structure on the way. Barriers have no measured values. The nearest checks against measurements follow, for r²SCAN+rVV10. The steepest slope of a uniform reversal's energy against its polarisation, on the route where it's least, against the coercive fields along c of (111) HfO2 films with Ce, Y or Zr: 7.7 times as large on 5 values (mark 50%). This missed our marks. Films switch by nuclei and moving walls."], "members": [{"member": "Hf0.5Zr0.5O2", "r²SCAN+rVV10": 41.9, "r²SCAN": 39.2, "PBEsol": 41.5, "LDA": 41.4, "HSE06": 38.4}, {"member": "HfO2", "r²SCAN+rVV10": 58.3, "r²SCAN": 54.2, "PBEsol": 55.6, "LDA": 54.9, "HSE06": 53.3}, {"member": "ZrO2", "r²SCAN+rVV10": 30.6, "r²SCAN": 27.9, "PBEsol": 31.5, "LDA": 30.4, "HSE06": 28.8}], "agreement": {"margin": 2.0, "all methods": {"on_each_member's_sign": {"agree": 3, "disagree": 0}, "on_each_pair's_order": {"agree": 3, "disagree": 0}}, "r²SCAN against r²SCAN+rVV10": {"on_each_member's_sign": {"agree": 3, "disagree": 0}, "on_each_pair's_order": {"agree": 3, "disagree": 0}, "mean_difference": -3.17, "mean_absolute_difference_as_percent_of_the_mean_size": 7.3, "mean_absolute_difference_in_changes_between_members_as_percent_of_their_mean_size": 5.1}, "PBEsol against r²SCAN+rVV10": {"on_each_member's_sign": {"agree": 3, "disagree": 0}, "on_each_pair's_order": {"agree": 3, "disagree": 0}, "mean_difference": -0.733, "mean_absolute_difference_as_percent_of_the_mean_size": 3.1, "mean_absolute_difference_in_changes_between_members_as_percent_of_their_mean_size": 13.0}, "LDA against r²SCAN+rVV10": {"on_each_member's_sign": {"agree": 3, "disagree": 0}, "on_each_pair's_order": {"agree": 3, "disagree": 0}, "mean_difference": -1.37, "mean_absolute_difference_as_percent_of_the_mean_size": 3.1, "mean_absolute_difference_in_changes_between_members_as_percent_of_their_mean_size": 11.6}, "HSE06 against r²SCAN+rVV10": {"on_each_member's_sign": {"agree": 3, "disagree": 0}, "on_each_pair's_order": {"agree": 3, "disagree": 0}, "mean_difference": -3.43, "mean_absolute_difference_as_percent_of_the_mean_size": 7.9, "mean_absolute_difference_in_changes_between_members_as_percent_of_their_mean_size": 11.6}}}, {"quantity": "the barrier to uniform reversal across the cation planes, in meV per formula unit", "methods_and_checks": ["DFT, from structures that the learned potential PET-MAD proposed. Each semilocal functional has its own relaxations, and any other method is a single point on those of r²SCAN+rVV10. A barrier is its top over the starting state, so it leaves out the larger climb from any lower structure on the way. Barriers have no measured values. The nearest checks against measurements follow, for r²SCAN+rVV10. The steepest slope of a uniform reversal's energy against its polarisation, on the route where it's least, against the coercive fields along c of (111) HfO2 films with Ce, Y or Zr: 7.7 times as large on 5 values (mark 50%). This missed our marks. Films switch by nuclei and moving walls."], "members": [{"member": "Hf0.5Zr0.5O2", "r²SCAN+rVV10": 136.1, "r²SCAN": 147.3, "PBEsol": 138.5, "LDA": 136.8, "HSE06": 165.6}, {"member": "HfO2", "r²SCAN+rVV10": 150.1, "r²SCAN": 161.1, "PBEsol": 151.0, "LDA": 149.5, "HSE06": 177.8}, {"member": "ZrO2", "r²SCAN+rVV10": 124.4, "r²SCAN": 135.7, "PBEsol": 127.9, "LDA": 126.3, "HSE06": 155.0}], "agreement": {"margin": 2.0, "all methods": {"on_each_member's_sign": {"agree": 3, "disagree": 0}, "on_each_pair's_order": {"agree": 3, "disagree": 0}}, "r²SCAN against r²SCAN+rVV10": {"on_each_member's_sign": {"agree": 3, "disagree": 0}, "on_each_pair's_order": {"agree": 3, "disagree": 0}, "mean_difference": 11.2, "mean_absolute_difference_as_percent_of_the_mean_size": 8.2, "mean_absolute_difference_in_changes_between_members_as_percent_of_their_mean_size": 1.2}, "PBEsol against r²SCAN+rVV10": {"on_each_member's_sign": {"agree": 3, "disagree": 0}, "on_each_pair's_order": {"agree": 3, "disagree": 0}, "mean_difference": 2.27, "mean_absolute_difference_as_percent_of_the_mean_size": 1.7, "mean_absolute_difference_in_changes_between_members_as_percent_of_their_mean_size": 10.1}, "LDA against r²SCAN+rVV10": {"on_each_member's_sign": {"agree": 3, "disagree": 0}, "on_each_pair's_order": {"agree": 3, "disagree": 0}, "mean_difference": 0.667, "mean_absolute_difference_as_percent_of_the_mean_size": 0.8, "mean_absolute_difference_in_changes_between_members_as_percent_of_their_mean_size": 9.7}, "HSE06 against r²SCAN+rVV10": {"on_each_member's_sign": {"agree": 3, "disagree": 0}, "on_each_pair's_order": {"agree": 3, "disagree": 0}, "mean_difference": 29.3, "mean_absolute_difference_as_percent_of_the_mean_size": 21.4, "mean_absolute_difference_in_changes_between_members_as_percent_of_their_mean_size": 11.3}}}, {"quantity": "the barrier on the lowest free path found, in meV per formula unit", "methods_and_checks": ["DFT, from structures that the learned potential PET-MAD proposed. Each semilocal functional has its own relaxations, and any other method is a single point on those of r²SCAN+rVV10. A barrier is its top over the starting state, so it leaves out the larger climb from any lower structure on the way. On a free path the rows of atoms needn't reverse in step, so its barrier depends on the cell's size. The main method is r²SCAN+rVV10. The other methods have only the saddle that is highest in the main one. Barriers have no measured values. The nearest checks against measurements follow, for r²SCAN+rVV10. The steepest slope of a uniform reversal's energy against its polarisation, on the route where it's least, against the coercive fields along c of (111) HfO2 films with Ce, Y or Zr: 7.7 times as large on 5 values (mark 50%). This missed our marks. Films switch by nuclei and moving walls."], "members": [{"member": "Hf0.5Zr0.5O2", "r²SCAN+rVV10": 29.6, "r²SCAN": 24.3, "PBEsol": 30.1, "LDA": 30.6, "HSE06": 23.0}, {"member": "HfO2", "r²SCAN+rVV10": 41.3, "r²SCAN": 36.7, "PBEsol": 40.1, "LDA": 40.4, "HSE06": 34.0}, {"member": "ZrO2", "r²SCAN+rVV10": 17.8, "r²SCAN": 14.6, "LDA": 20.1, "HSE06": 14.3}]}, {"quantity": "the polarisation that reverses by the tetragonal structure, in μC/cm²", "methods_and_checks": ["DFT, from structures that the learned potential PET-MAD proposed. Each semilocal functional has its own relaxations, and any other method is a single point on those of r²SCAN+rVV10. The nearest checks against measurements follow, for r²SCAN+rVV10. The polarisation by the tetragonal route, against spontaneous ones inferred from Y-doped HfO2 films: 12% off on 3 values (mark 20%). This met our marks. That polarisation, against √3 times the remanent one of (111) HfO2 films with Ce, Y or Zr: 2.1 times as large on 5 values (mark 20%); the changes are 46% off; 2 of 2 go the right way. This missed our marks. A remanent value counts only the part of a film that is polar and switches."], "members": [{"member": "Hf0.5Zr0.5O2", "r²SCAN+rVV10": 52.7, "r²SCAN": 50.2, "PBEsol": 53.2, "LDA": 55.6}, {"member": "HfO2", "r²SCAN+rVV10": 53.2, "r²SCAN": 50.8, "PBEsol": 53.5, "LDA": 56.0}, {"member": "ZrO2", "r²SCAN+rVV10": 52.2, "r²SCAN": 49.7, "PBEsol": 53.0, "LDA": 55.3}], "agreement": {"margin": 0.3, "all methods": {"on_each_member's_sign": {"agree": 3, "disagree": 0}, "on_each_pair's_order": {"agree": 1, "disagree": 0, "too_close_to_tell": 2}}, "r²SCAN against r²SCAN+rVV10": {"on_each_member's_sign": {"agree": 3, "disagree": 0}, "on_each_pair's_order": {"agree": 3, "disagree": 0}, "mean_difference": -2.47, "mean_absolute_difference_as_percent_of_the_mean_size": 4.7, "mean_absolute_difference_in_changes_between_members_as_percent_of_their_mean_size": 10.0}, "PBEsol against r²SCAN+rVV10": {"on_each_member's_sign": {"agree": 3, "disagree": 0}, "on_each_pair's_order": {"agree": 1, "disagree": 0, "too_close_to_tell": 2}, "mean_difference": 0.533, "mean_absolute_difference_as_percent_of_the_mean_size": 1.0, "mean_absolute_difference_in_changes_between_members_as_percent_of_their_mean_size": 50.0}, "LDA against r²SCAN+rVV10": {"on_each_member's_sign": {"agree": 3, "disagree": 0}, "on_each_pair's_order": {"agree": 2, "disagree": 0, "too_close_to_tell": 1}, "mean_difference": 2.93, "mean_absolute_difference_as_percent_of_the_mean_size": 5.6, "mean_absolute_difference_in_changes_between_members_as_percent_of_their_mean_size": 30.0}}}, {"quantity": "the polarisation that reverses across the cation planes, in μC/cm²", "methods_and_checks": ["DFT, from structures that the learned potential PET-MAD proposed. Each semilocal functional has its own relaxations, and any other method is a single point on those of r²SCAN+rVV10. The nearest checks against measurements follow, for r²SCAN+rVV10. The polarisation by the tetragonal route, against spontaneous ones inferred from Y-doped HfO2 films: 12% off on 3 values (mark 20%). This met our marks. That polarisation, against √3 times the remanent one of (111) HfO2 films with Ce, Y or Zr: 2.1 times as large on 5 values (mark 20%); the changes are 46% off; 2 of 2 go the right way. This missed our marks. A remanent value counts only the part of a film that is polar and switches."], "members": [{"member": "Hf0.5Zr0.5O2", "r²SCAN+rVV10": 67.5, "r²SCAN": 69.2, "PBEsol": 67.3, "LDA": 66.8}, {"member": "HfO2", "r²SCAN+rVV10": 67.9, "r²SCAN": 69.6, "PBEsol": 67.8, "LDA": 67.4}, {"member": "ZrO2", "r²SCAN+rVV10": 67.2, "r²SCAN": 69.0, "PBEsol": 67.0, "LDA": 66.6}], "agreement": {"margin": 0.3, "all methods": {"on_each_member's_sign": {"agree": 3, "disagree": 0}, "on_each_pair's_order": {"agree": 2, "disagree": 0, "too_close_to_tell": 1}}, "r²SCAN against r²SCAN+rVV10": {"on_each_member's_sign": {"agree": 3, "disagree": 0}, "on_each_pair's_order": {"agree": 2, "disagree": 0, "too_close_to_tell": 1}, "mean_difference": 1.73, "mean_absolute_difference_as_percent_of_the_mean_size": 2.6, "mean_absolute_difference_in_changes_between_members_as_percent_of_their_mean_size": 14.3}, "PBEsol against r²SCAN+rVV10": {"on_each_member's_sign": {"agree": 3, "disagree": 0}, "on_each_pair's_order": {"agree": 2, "disagree": 0, "too_close_to_tell": 1}, "mean_difference": -0.167, "mean_absolute_difference_as_percent_of_the_mean_size": 0.2, "mean_absolute_difference_in_changes_between_members_as_percent_of_their_mean_size": 14.3}, "LDA against r²SCAN+rVV10": {"on_each_member's_sign": {"agree": 3, "disagree": 0}, "on_each_pair's_order": {"agree": 2, "disagree": 0, "too_close_to_tell": 1}, "mean_difference": -0.6, "mean_absolute_difference_as_percent_of_the_mean_size": 0.9, "mean_absolute_difference_in_changes_between_members_as_percent_of_their_mean_size": 28.6}}}]}